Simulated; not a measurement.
{"material": "amorphous SiO₂/largely crystalline HfO₂ with an oxide layer of 75% Sn and 25% Tm", "family": "dipole layers between amorphous silica and largely crystalline hafnia", "design": {"dopant": "Sn", "codopant": "Tm", "share": 25}, "added_cations_1e14_per_cm2": {"Sn": 5.44, "Tm": 1.81}, "method": "Learned potentials made this structure. NEP89 quenched the two films, and PET-MAD relaxed them, and then, with every mass set to 25 u, melted the middle of the stack at 5000 K, held it at 3200 K for 4.5 ps, cooled it to 1400 K in 9 ps and then to 100 K, and relaxed it. r²SCAN in our DFT code at 500 eV (PAW, Γ point, dipole correction) then relaxed it for up to 12 steps, towards 0.12 eV/Å. Atoms tagged 0 stayed where the potentials put them, and those tagged 2 moved as one body. The undoped stacks' and crystalline oxides' values were calculated beforehand in our DFT code, with the same PAW files. A threshold shift is the vacuum step of a blank, which is the same stack with a layer of HfO₂, less this stack's. The learned potential is poor for open 4f shells, so it melted Lu in place of Tm, and only the DFT relaxation tells the two apart. There Tm is trivalent, with its 4f electrons held in the core, so their levels are left out of the gap.", "check_against_measurements": "This method missed its check: for six elements, differences between mean shifts were 0.32 V off, where 0.25 was allowed and predicting no change gives 0.44. That supports a large change's direction, and not its size. The other quantities are unchecked. No measured shift was compared for Sn. No measured shift was compared for Tm.", "limits": "There is no silicon channel, gate metal or fixed charge, and the layer was put at the interface by hand. The potentials have no explicit long-range electrostatics. PET-MAD's energies favour large dipoles more than r²SCAN's do, so it probably exaggerates differences between layers. The slab's free faces can set its gap. The melt's height is fixed by an assumed volume for each oxide, which the added thickness mostly repeats.", "note": "This is one small glass. Its step scatters from glass to glass by 0.6 to 1.2 V, depending on the layer, so only the mean of many is a prediction. A state's shares are as our DFT code divides it among the atoms, and another division would give other shares.", "caution": "Some of these results are doubtful; see the notes after them.", "zero_of_the_shifts": "The blank only adds HfO₂ to HfO₂, which should shift nothing, yet its vacuum step lies 0.26 ± 0.05 V from that of the stack with no layer, for an unknown cause. So the zero of these shifts is unsure by about that much, and those from the blank were mostly more negative than the measured ones. This layer's mean shift is negative from the blank and positive from the stack with no layer, so the calculation doesn't show which way it moves a threshold.", "threshold_shift_of_all_cells_V": {"mean": -0.07, "standard_error": 0.075, "cells": 117, "mean_from_the_stack_with_no_layer": 0.19}, "r2SCAN": {"vacuum_step_hafnia_less_silica_eV": -1.714, "slab_gap_eV": 2.923, "highest_filled_state_shares": {"O": 0.94, "Si": 0.03, "Hf": 0.0, "Tm": 0.02, "Sn": 0.0}, "lowest_empty_state_shares": {"O": 0.57, "Si": 0.02, "Hf": 0.05, "Tm": 0.01, "Sn": 0.35}, "threshold_shift_V": 0.349, "largest_force_left_eV_per_angstrom": 0.064, "dopants": {"Sn": {"effective_coordination_number": 4.89, "oxygen_bond_angstrom": 2.027, "share_of_its_oxygens_on_Si": 0.4, "share_of_its_oxygens_on_Hf": 0.6}, "Tm": {"effective_coordination_number": 5.1, "oxygen_bond_angstrom": 2.211, "share_of_its_oxygens_on_Si": 0.33, "share_of_its_oxygens_on_Hf": 0.75}}, "Si_O_Si_bridges": 39, "oxygens_on_one_Si": 18, "O_O_bonds": 0}, "structure_from_the_learned_potentials": {"cell_angstrom": [10.5, 10.5, 29.0], "elements": "O O O O O Si Si O Si Si Si Si O O O O O O Si O O O Si O Si Si O Si Si O O O O O O Si O O O O Si O O O O Si Si Si O O O Si Si Si O O O O O O O Si O O O Si O O Si Si O O Hf O O O Hf Hf O O O O Hf O O Hf O O Hf O Hf O O O Hf O O O O O Hf Hf O O O O O O O Hf O O O O O O O Hf Hf Hf Hf O O O O O Hf O O Hf Hf O O Hf Hf O O Hf Hf O Hf Hf O O O Tm O O Sn O O O O Sn O O O O Sn Tm Sn O O Sn Sn O O", "tags": "00011101110100101100001110110011101000110001010010101100001001111000111112211211212111211122221112222112222221121112112221112222221211211211122111111111111111111111111", "positions_angstrom": [[0.65, 7.372, 8.526], [7.923, 1.244, 8.755], [8.606, 9.774, 5.742], [4.851, 3.647, 18.017], [2.312, 8.521, 12.879], [7.501, 7.222, 9.881], [7.054, 9.508, 6.184], [6.412, 8.386, 10.065], [8.015, 2.861, 9.159], [5.293, 9.381, 10.631], [3.577, 5.791, 7.117], [3.081, 7.657, 11.658], [9.646, 9.429, 8.049], [1.666, 3.479, 5.19], [9.003, 7.795, 10.024], [0.365, 2.667, 7.288], [0.046, 3.808, 12.365], [2.083, 6.701, 10.789], [6.63, 6.561, 6.92], [2.725, 1.775, 6.811], [2.504, 6.864, 6.518], [7.392, 6.573, 8.364], [9.647, 1.105, 14.014], [0.436, 1.702, 10.802], [3.706, 2.955, 14.526], [6.426, 0.661, 8.492], [5.49, 0.269, 9.781], [7.576, 6.172, 12.767], [10.016, 9.482, 6.481], [9.395, 3.806, 5.417], [9.21, 3.391, 10.114], [7.256, 6.239, 11.145], [3.749, 9.452, 19.572], [0.58, 0.2, 6.298], [2.564, 2.214, 13.595], [1.262, 1.297, 7.301], [8.175, 3.65, 7.73], [7.003, 2.709, 5.491], [6.804, 3.004, 10.252], [2.532, 0.347, 11.255], [0.353, 3.848, 6.141], [1.536, 0.612, 8.73], [5.041, 6.431, 7.208], [5.542, 9.887, 14.784], [3.737, 4.37, 6.371], [3.566, 5.107, 12.654], [5.783, 1.675, 5.8], [3.136, 2.977, 5.806], [6.082, 1.484, 13.108], [4.432, 2.27, 5.073], [4.459, 4.042, 13.545], [7.929, 3.869, 6.144], [2.393, 5.248, 10.076], [1.228, 0.399, 10.286], [6.676, 9.743, 7.757], [6.801, 7.912, 6.015], [5.627, 1.62, 7.434], [6.175, 0.134, 5.358], [7.308, 4.593, 13.082], [0.434, 5.36, 6.758], [0.163, 8.031, 6.065], [10.214, 8.501, 9.255], [0.465, 9.458, 10.338], [3.861, 8.59, 10.58], [5.412, 9.677, 12.211], [0.928, 6.899, 6.971], [2.892, 5.455, 8.548], [7.207, 5.324, 6.033], [6.305, 10.394, 13.368], [0.143, 3.298, 10.856], [1.136, 4.241, 9.989], [2.155, 5.294, 13.432], [0.301, 8.43, 17.704], [1.555, 0.164, 21.914], [10.299, 8.269, 23.924], [7.046, 6.779, 20.212], [7.112, 7.766, 18.362], [3.302, 1.58, 22.398], [7.79, 9.823, 13.404], [10.361, 0.903, 20.226], [6.803, 0.211, 23.869], [0.026, 2.281, 14.861], [10.3, 6.829, 22.401], [8.954, 8.764, 18.626], [3.436, 4.526, 11.125], [8.471, 5.32, 19.892], [5.05, 7.944, 22.111], [0.445, 0.021, 17.777], [9.908, 1.578, 16.896], [0.23, 8.217, 15.548], [5.051, 9.417, 23.499], [8.562, 5.415, 21.915], [3.301, 0.211, 23.87], [8.548, 7.941, 22.113], [7.202, 2.854, 12.227], [3.324, 1.37, 20.278], [8.393, 1.056, 18.139], [6.797, 8.27, 23.927], [5.051, 2.695, 22.107], [6.803, 5.46, 23.87], [5.052, 4.166, 23.498], [1.274, 5.564, 19.806], [2.769, 3.747, 15.641], [10.304, 5.46, 23.874], [3.302, 5.462, 23.872], [3.302, 8.271, 23.925], [8.562, 0.164, 21.915], [1.554, 5.414, 21.915], [10.304, 0.209, 23.872], [1.688, 0.198, 19.584], [0.838, 3.061, 17.382], [8.552, 2.692, 22.112], [3.223, 6.565, 20.124], [10.166, 6.639, 20.385], [2.8, 4.241, 19.262], [1.551, 7.942, 22.114], [1.421, 8.708, 19.348], [3.516, 7.899, 18.485], [3.3, 6.831, 22.4], [6.799, 6.831, 22.401], [1.552, 9.416, 23.5], [9.087, 0.444, 15.409], [6.768, 4.183, 19.682], [0.88, 6.324, 17.939], [5.056, 0.168, 21.914], [10.303, 3.019, 23.922], [8.552, 9.415, 23.5], [6.8, 3.021, 23.923], [1.554, 2.692, 22.11], [1.554, 4.165, 23.499], [8.491, 10.478, 19.756], [3.304, 3.02, 23.924], [6.644, 9.401, 19.517], [4.846, 5.028, 19.564], [6.801, 1.582, 22.399], [10.184, 4.306, 19.355], [4.927, 8.834, 17.134], [8.555, 4.166, 23.499], [5.132, 0.351, 19.791], [6.882, 1.404, 20.251], [4.292, 0.235, 16.428], [10.303, 1.579, 22.398], [5.053, 5.416, 21.913], [2.85, 1.079, 17.664], [2.773, 10.106, 14.947], [8.753, 8.306, 14.484], [0.211, 0.065, 13.353], [9.018, 6.766, 13.14], [2.889, 3.093, 17.596], [3.817, 7.03, 15.162], [5.173, 6.582, 18.354], [8.491, 6.095, 18.011], [5.508, 0.958, 17.887], [2.167, 8.121, 14.98], [7.339, 7.921, 16.264], [4.115, 6.634, 12.424], [2.316, 8.444, 16.999], [4.59, 1.945, 15.405], [0.847, 3.994, 14.153], [6.87, 2.643, 18.169], [10.042, 4.78, 17.253], [10.45, 5.22, 15.388], [8.656, 3.308, 17.065], [2.16, 0.263, 13.162], [5.582, 7.884, 15.291], [8.741, 1.872, 12.933], [6.641, 7.142, 13.759]]}, "structure_after_r2SCAN": {"cell_angstrom": [10.5, 10.5, 29.0], "elements": "O O O O O Si Si O Si Si Si Si O O O O O O Si O O O Si O Si Si O Si Si O O O O O O Si O O O O Si O O O O Si Si Si O O O Si Si Si O O O O O O O Si O O O Si O O Si Si O O Hf O O O Hf Hf O O O O Hf O O Hf O O Hf O Hf O O O Hf O O O O O Hf Hf O O O O O O O Hf O O O O O O O Hf Hf Hf Hf O O O O O Hf O O Hf Hf O O Hf Hf O O Hf Hf O Hf Hf O O O Tm O O Sn O O O O Sn O O O O Sn Tm Sn O O Sn Sn O O", "tags": "00011101110100101100001110110011101000110001010010101100001001111000111112211211212111211122221112222112222221121112112221112222221211211211122111111111111111111111111", "positions_angstrom": [[0.65, 7.372, 8.526], [7.923, 1.244, 8.755], [8.606, 9.774, 5.742], [5.054, 3.554, 17.726], [2.458, 8.413, 12.711], [7.535, 7.203, 9.868], [7.054, 9.508, 6.184], [6.456, 8.362, 10.122], [7.967, 2.86, 9.129], [5.276, 9.346, 10.561], [3.577, 5.791, 7.117], [3.154, 7.55, 11.469], [9.646, 9.429, 8.049], [1.666, 3.479, 5.19], [9.019, 7.802, 10.018], [0.365, 2.667, 7.288], [0.208, 3.854, 12.283], [2.052, 6.614, 10.737], [6.63, 6.561, 6.92], [2.725, 1.775, 6.811], [2.504, 6.864, 6.518], [7.392, 6.573, 8.364], [9.895, 1.024, 13.776], [0.524, 1.689, 10.796], [3.928, 2.874, 14.299], [6.426, 0.661, 8.492], [5.487, 0.247, 9.756], [7.766, 6.086, 12.647], [10.016, 9.482, 6.481], [9.395, 3.806, 5.417], [9.109, 3.253, 10.262], [7.362, 6.119, 11.049], [3.951, 9.362, 19.283], [0.58, 0.2, 6.298], [2.784, 2.124, 13.386], [1.262, 1.297, 7.301], [8.175, 3.65, 7.73], [7.003, 2.709, 5.491], [6.72, 3.054, 10.143], [2.655, 0.29, 11.104], [0.353, 3.848, 6.141], [1.536, 0.612, 8.73], [5.041, 6.431, 7.208], [5.818, 9.867, 14.619], [3.737, 4.37, 6.371], [3.69, 5.042, 12.486], [5.783, 1.675, 5.8], [3.136, 2.977, 5.806], [6.299, 1.457, 12.884], [4.432, 2.27, 5.073], [4.637, 3.99, 13.328], [7.929, 3.869, 6.144], [2.315, 5.165, 10.013], [1.272, 0.365, 10.27], [6.676, 9.743, 7.757], [6.801, 7.912, 6.015], [5.627, 1.62, 7.434], [6.175, 0.134, 5.358], [7.539, 4.513, 13.014], [0.434, 5.36, 6.758], [0.163, 8.031, 6.065], [10.225, 8.504, 9.251], [0.493, 9.44, 10.335], [3.878, 8.516, 10.389], [5.3, 9.687, 12.15], [0.928, 6.899, 6.971], [2.892, 5.455, 8.548], [7.207, 5.324, 6.033], [6.434, 10.36, 13.134], [0.16, 3.256, 10.812], [1.016, 4.218, 9.826], [2.356, 5.312, 13.379], [0.498, 8.261, 17.451], [1.789, 0.051, 21.612], [10.534, 8.156, 23.622], [7.271, 6.672, 19.928], [7.345, 7.681, 18.091], [3.537, 1.468, 22.096], [7.88, 9.716, 13.005], [10.59, 0.802, 19.917], [7.038, 0.098, 23.567], [0.288, 2.149, 14.653], [10.535, 6.716, 22.099], [9.177, 8.658, 18.386], [3.323, 4.373, 11.038], [8.694, 5.216, 19.603], [5.285, 7.831, 21.808], [0.657, -0.139, 17.489], [10.136, 1.424, 16.636], [0.432, 8.1, 15.315], [5.286, 9.304, 23.197], [8.797, 5.303, 21.613], [3.536, 0.099, 23.568], [8.783, 7.829, 21.811], [7.441, 2.839, 12.044], [3.556, 1.273, 19.978], [8.587, 0.912, 17.821], [7.032, 8.157, 23.625], [5.286, 2.582, 21.805], [7.037, 5.347, 23.568], [5.286, 4.054, 23.196], [1.504, 5.432, 19.526], [2.967, 3.643, 15.418], [10.539, 5.348, 23.572], [3.536, 5.349, 23.57], [3.537, 8.159, 23.623], [8.797, 0.051, 21.613], [1.788, 5.301, 21.613], [10.538, 0.097, 23.57], [1.925, 0.065, 19.278], [1.052, 2.924, 17.141], [8.786, 2.58, 21.81], [3.464, 6.444, 19.835], [10.401, 6.533, 20.083], [3.027, 4.117, 19.003], [1.785, 7.829, 21.812], [1.653, 8.568, 19.062], [3.739, 7.787, 18.218], [3.534, 6.719, 22.097], [7.034, 6.718, 22.099], [1.786, 9.304, 23.198], [9.297, 0.294, 15.121], [6.995, 4.091, 19.362], [1.123, 6.169, 17.664], [5.291, 0.055, 21.612], [10.538, 2.907, 23.62], [8.786, 9.303, 23.198], [7.034, 2.908, 23.621], [1.789, 2.58, 21.808], [1.788, 4.053, 23.197], [8.718, 10.381, 19.46], [3.538, 2.907, 23.622], [6.861, 9.301, 19.23], [5.081, 4.928, 19.265], [7.035, 1.47, 22.097], [10.4, 4.177, 19.11], [5.126, 8.744, 16.88], [8.79, 4.053, 23.197], [5.356, 0.239, 19.512], [7.111, 1.31, 19.949], [4.518, 0.151, 16.171], [10.538, 1.466, 22.096], [5.287, 5.304, 21.611], [3.039, 0.953, 17.396], [3.011, 9.954, 14.76], [8.958, 8.343, 14.214], [0.448, -0.034, 13.132], [9.203, 6.711, 12.96], [3.097, 2.96, 17.358], [4.077, 6.956, 14.868], [5.412, 6.476, 18.056], [8.746, 6.011, 17.728], [5.715, 0.86, 17.623], [2.367, 7.936, 14.741], [7.582, 7.897, 16.023], [4.262, 6.524, 12.117], [2.516, 8.247, 16.738], [4.816, 1.874, 15.175], [1.103, 3.907, 14.022], [7.079, 2.528, 17.866], [10.247, 4.643, 17.016], [10.626, 5.117, 15.177], [8.885, 3.175, 16.797], [2.414, 0.152, 13.011], [5.806, 7.842, 15.08], [8.962, 1.798, 12.749], [6.811, 7.072, 13.57]]}, "notes_on_the_results": {"known_limit": "Where our DFT code holds a lanthanide's 4f shell in the core, it uses pslibrary's PAW files with an added f projector. That projector was set by agreement with VASP, so a repeat in VASP isn't wholly independent. "}, "run_times": ["melt and quench of 2 cells with the learned potential PET-MAD, 64 runs (167 atoms): 2,134 to 5,450 s each on 4 vCPUs (AMD EPYC, Intel Xeon).", "r²SCAN relaxation in our DFT code, 127 runs (167 atoms): 148 to 1,973 s each on 16 vCPUs (AMD EPYC, Intel Xeon).", "HSE06 single point in our DFT code, 4 runs (167 atoms): 492 to 807 s each on 16 vCPUs (AMD EPYC)."]}